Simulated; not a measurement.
{"material": "amorphous W₆₂Al₂₁Ti₁₇", "family": "amorphous metals", "design": {"base": "W", "second": "Ti", "second_percent": 17, "third": "Al", "third_percent": 21, "fourth": null, "fourth_percent": 0}, "nominal_atomic_percent": {"Al": 21.0, "Ti": 17.0, "W": 62.0}, "method": "One cell of this glass, which learned potentials quenched from the melt and DFT then relaxed. One cell's values scatter about the glass's. So fast a quench leaves more disorder than a real glass has, and the composition may really crystallise or unmix. VASP then calculated the cells in r²SCAN at one k-point, without spin. A cell counts as relaxed if no force is over 0.15 eV/Å. For the moduli, our DFT code relaxed the atoms of this cell further, to a tolerance of 0.01 eV/Å, in r²SCAN at one k-point, at VASP's volume and with spin treated as in VASP. No atom moved by more than 0.09 Å. Our DFT code then relaxed the atoms again under each of six strains, at ±1%. A cell gives no moduli if an atom then moves by over 0.15 Å. One k-point is coarse for a metal, so a finer mesh could move the moduli either way. The moduli are Voigt's averages, an upper bound. Neighbours are counted within the mean of their solid-angle shells, and their means are over the atoms. The mean bond length averages each kind of bond's median. The formation energy is from the elements' crystals and molecules, whose runs had their own cutoff and k-meshes, with no correction.", "check_against_measurements": {"summary": "Against measurements on amorphous metals, this method's mean error, and its root-mean-square error in a change, were: density 3% high and 9% (31 cases); Young's modulus 9% low and 17% (58 cases, and 2 with no value). Over amorphous materials of all sorts, they were 1% high and 2% for 50 bond lengths, and 1% high and 13% for 53 coordination numbers. No formation energy or thermal conductivity was compared. Magnetisations were compared almost only for alloys rich in Fe, Co and Ni. The spins start parallel, so a dilute alloy can keep a moment here and really be no ferromagnet, as Co₄₅Y₅₅ did, with 0.12 T. Moduli for which DFT relaxed the atoms under strain, as here, weren't compared with measurements. In those that were, a learned potential proposed how the atoms shift, which relaxes them less fully, and so gives stiffer values. So this record's method is probably further below measured moduli, on average, than that comparison shows.", "properties": {"density": {"bar": "missed, with an error in a change of 9%, against a bar of 5.5% and 80% for predicting no change", "least_change_taken_as_resolved": "10%"}, "Young's modulus": {"bar": "unchecked", "least_change_taken_as_resolved": "22%"}}}, "atoms_in_the_cell": {"Al": 22, "Ti": 17, "W": 63}, "density_g_per_cm3": 13.16, "youngs_modulus_gpa": 174.795, "mean_coordination": 12.588, "mean_bond_length_angstrom": 2.848, "formation_energy_ev_per_atom": 0.157, "bulk_modulus_gpa": 204.81, "shear_modulus_gpa": 64.369, "failures": [], "structure_from_the_learned_potential": {"cubic_cell_side_angstrom": 11.789, "positions_angstrom": {"Al": [[2.057, 3.726, 8.626], [8.569, 9.421, 8.953], [3.497, 10.259, 7.474], [0.751, 0.827, 4.642], [6.308, 6.098, 2.387], [9.125, 11.058, 0.821], [9.743, 5.994, 11.183], [9.742, 2.113, 1.584], [8.378, 0.067, 4.822], [0.546, 7.753, 5.501], [5.565, 6.029, 9.6], [4.475, 2.544, 7.63], [9.023, 3.781, 6.19], [1.251, 4.618, 0.826], [8.209, 0.084, 8.155], [6.343, 2.477, 0.167], [8.303, 6.367, 6.427], [9.175, 2.692, 8.535], [7.309, 6.515, 11.723], [4.88, 0.955, 1.759], [2.954, 7.476, 6.291], [11.486, 3.56, 7.325]], "Ti": [[6.504, 10.355, 3.499], [4.46, 0.914, 10.897], [8.017, 4.152, 1.367], [2.919, 5.451, 10.513], [3.782, 10.818, 3.307], [11.509, 0.667, 0.239], [5.24, 3.611, 2.699], [5.872, 1.44, 4.194], [7.057, 1.953, 6.511], [11.535, 9.725, 0.537], [6.582, 4.607, 5.033], [8.033, 9.298, 6.132], [7.519, 0.802, 2.055], [9.011, 5.224, 3.848], [7.686, 4.278, 10.282], [0.124, 5.957, 3.36], [7.101, 8.809, 1.367]], "W": [[3.983, 5.246, 7.504], [2.689, 0.884, 8.959], [1.177, 11.072, 2.639], [0.133, 7.13, 0.727], [1.134, 9.059, 7.818], [11.554, 1.443, 9.086], [4.505, 7.525, 0.017], [1.693, 5.107, 5.762], [10.877, 5.654, 5.937], [9.098, 9.698, 3.091], [4.196, 3.532, 5.299], [6.805, 4.408, 7.798], [6.021, 9.479, 8.075], [3.689, 0.665, 5.902], [2.491, 9.146, 1.067], [5.329, 0.179, 8.422], [1.805, 2.439, 6.326], [4.588, 3.521, 9.979], [2.37, 7.867, 3.566], [9.84, 7.698, 4.669], [1.8, 7.947, 10.584], [8.53, 2.572, 3.88], [10.575, 4.573, 1.646], [0.636, 2.323, 2.083], [11.194, 3.27, 4.473], [5.777, 7.068, 6.831], [3.392, 3.043, 0.929], [1.98, 9.988, 5.224], [7.026, 11.093, 10.738], [1.132, 10.716, 10.063], [0.27, 5.256, 10.194], [10.395, 1.273, 6.211], [3.047, 1.593, 3.422], [3.856, 10.106, 10.167], [9.395, 7.107, 1.91], [4.816, 8.998, 5.25], [10.497, 0.171, 3.105], [5.278, 4.886, 0.259], [10.955, 8.172, 9.804], [2.537, 0.162, 0.633], [10.616, 3.262, 11.075], [10.615, 10.642, 7.824], [11.715, 8.817, 3.05], [9.054, 8.631, 11.511], [3.76, 7.789, 8.815], [4.81, 8.301, 2.634], [10.139, 11.07, 10.257], [5.041, 10.361, 0.706], [2.273, 4.058, 3.382], [10.366, 7.999, 7.276], [7.159, 7.622, 4.227], [6.69, 2.069, 9.312], [11.035, 10.292, 5.282], [4.395, 6.105, 4.404], [3.307, 6.037, 1.796], [5.977, 11.195, 6.025], [1.644, 2.419, 10.924], [8.075, 6.93, 9.083], [8.725, 1.447, 10.954], [1.129, 6.414, 8.044], [9.974, 5.362, 8.521], [6.382, 8.619, 10.417], [1.134, 11.715, 7.131]]}}, "structure_relaxed_by_dft": {"cubic_cell_side_angstrom": 11.79, "positions_angstrom": {"Al": [[2.089, 3.776, 8.614], [8.566, 9.405, 8.892], [3.555, 10.214, 7.393], [0.777, 0.718, 4.661], [6.27, 6.082, 2.402], [9.15, 11.133, 0.886], [9.726, 6.091, 11.191], [9.596, 2.199, 1.405], [8.339, 0.039, 4.89], [0.586, 7.729, 5.586], [5.576, 6.027, 9.634], [4.585, 2.523, 7.471], [9.053, 3.793, 6.153], [1.283, 4.564, 0.86], [8.266, 0.087, 8.146], [6.31, 2.421, 0.138], [8.344, 6.38, 6.39], [9.14, 2.762, 8.493], [7.276, 6.58, 11.777], [4.862, 0.919, 1.804], [3.015, 7.45, 6.332], [11.49, 3.545, 7.462]], "Ti": [[6.47, 10.377, 3.533], [4.323, 0.857, 10.913], [7.926, 4.203, 1.402], [2.973, 5.438, 10.521], [3.617, 10.783, 3.3], [11.495, 0.721, 0.148], [5.246, 3.588, 2.669], [5.791, 1.444, 4.254], [7.195, 1.933, 6.504], [11.484, 9.693, 0.514], [6.604, 4.57, 5.063], [8.063, 9.305, 6.117], [7.495, 0.807, 2.146], [9.092, 5.225, 3.816], [7.706, 4.276, 10.326], [0.13, 5.918, 3.436], [7.159, 8.946, 1.423]], "W": [[4.029, 5.214, 7.486], [2.626, 0.969, 8.814], [0.8, 11.141, 2.526], [0.234, 7.069, 0.858], [1.248, 9.035, 7.946], [11.361, 1.257, 9.005], [4.53, 7.562, 11.787], [1.736, 5.07, 5.814], [10.932, 5.634, 5.967], [9.207, 9.796, 3.167], [4.084, 3.447, 5.152], [6.842, 4.458, 7.823], [6.029, 9.47, 8.041], [3.567, 0.591, 5.807], [2.471, 9.11, 1.155], [5.288, 0.16, 8.475], [1.732, 2.385, 6.364], [4.604, 3.475, 9.886], [2.45, 7.651, 3.679], [9.898, 7.699, 4.635], [1.835, 7.946, 10.646], [8.547, 2.575, 3.84], [10.546, 4.606, 1.522], [0.41, 2.38, 2.164], [11.34, 3.313, 4.57], [5.845, 6.995, 6.858], [3.372, 2.963, 0.827], [1.992, 9.885, 5.178], [6.986, 11.149, 10.722], [1.122, 10.787, 10.068], [0.317, 5.412, 10.314], [10.406, 1.299, 6.231], [2.936, 1.623, 3.323], [3.813, 10.105, 10.128], [9.524, 7.222, 1.944], [4.909, 8.93, 5.255], [10.374, 0.61, 3.251], [5.265, 4.878, 0.255], [11.007, 8.205, 9.833], [2.447, 0.141, 0.761], [10.637, 3.334, 10.894], [10.689, 10.564, 7.826], [0.127, 8.658, 3.044], [9.01, 8.715, 11.469], [3.758, 7.802, 8.848], [4.8, 8.298, 2.631], [10.09, 11.024, 10.272], [4.959, 10.327, 0.738], [2.37, 4.163, 3.383], [10.39, 7.968, 7.313], [7.209, 7.679, 4.14], [6.69, 2.058, 9.288], [11.008, 10.247, 5.231], [4.483, 6.095, 4.469], [3.382, 5.977, 1.752], [5.93, 11.228, 6.057], [1.579, 2.403, 10.817], [8.073, 6.926, 9.088], [8.765, 1.449, 10.856], [1.14, 6.41, 8.068], [10.058, 5.444, 8.58], [6.411, 8.662, 10.427], [1.153, 11.602, 7.083]]}}, "run_times": ["tight r²SCAN relaxation in our DFT code, 5 runs (98 to 102 atoms): 33 to 82 s each on 16 vCPUs (AMD EPYC).", "r²SCAN relaxations in our DFT code at a strain of each sign, 16 runs (98 to 102 atoms): 45 to 165 s each on 16 vCPUs (AMD EPYC)."]}